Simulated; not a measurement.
{"formula": "GaTi2V2S8", "space_group": "Imm2", "property": "orbital make-up of the electronic states", "method": {"name": "r²SCAN, with Löwdin's projections of the states", "program": "our DFT code", "known_error": "In our tests on 61 crystals, our DFT code and VASP agreed within 0.05 eV on a centre and 1 point on a share nine times in ten, but another choice of orbitals often changes a share by 10 to 60% of itself, and typically moves a centre by 0.1 eV, or by 0.3 for an early metal's d and 0.7 for a metal's p."}, "notes": ["Our DFT code projects the states on free atoms' orbitals, made orthogonal by Löwdin's method, and our own script averages over energy, so counts and shares are approximate.", "A shell's centre is the mean energy of the middle 80% of its filled states, over all its element's atoms, and its marks are the means around their 10% and 90% points. Its count includes its share of the bonds, so a formally empty shell has one too.", "Energies are from the Fermi level, and states are counted down to −17 eV. A shell may have gaps between its marks, so its centre is a mean and needn't be a level. Weight in a distant band can pull a mark far out, and the centre too.", "Densities of states are of both spins, and are converged to about 5%, except beside narrow peaks and in dips. Those at the Fermi level are averaged over about 0.1 eV, so beside a steep edge they take in its tail.", "The rest of the states lies in shells that aren't named, such as most elements' outer s, or in no orbital, as between the atoms. Most metals' empty p shells aren't projected on, so their neighbours' counts and shares take in part of that weight.", "The remaining notes are on the crystal's structure and ground state.", "r²SCAN can give a metal moments that are too large, or that the real one lacks, and can choose the wrong order."], "caution": "The crystal's structure or ground state is in some doubt; see the notes after the results.", "structure": {"cell": {"a": 6.979, "b": 7.026, "c": 9.966}, "sites": [["Ga", "2a", 0, 0, 0], ["Ti", "4d", 0, 0.2281, 0.3858], ["V", "4c", 0.2188, 0, 0.6064], ["S", "4c", 0.244, 0, 0.3669], ["S", "4c", 0.2599, 0, 0.858], ["S", "4d", 0, 0.2558, 0.6171], ["S", "4d", 0, 0.2737, 0.1262]], "relaxed_in": "r²SCAN", "starting_structure": "a calculated one from the Materials Project"}, "values": {"filled_shells": {"Ga 4s": {"electrons_per_atom": 1.0, "centre_eV": -8.65, "lower_mark_eV": -14.3, "upper_mark_eV": -4.7}, "Ga 4p": {"electrons_per_atom": 1.6, "centre_eV": null, "lower_mark_eV": null, "upper_mark_eV": -2.6}, "Ti 3d": {"electrons_per_atom": 2.6, "centre_eV": -3.29, "lower_mark_eV": null, "upper_mark_eV": -0.8}, "V 3d": {"electrons_per_atom": 3.7, "centre_eV": -2.06, "lower_mark_eV": -5.5, "upper_mark_eV": -0.4}, "S 3p": {"electrons_per_atom": 4.6, "centre_eV": -3.47, "lower_mark_eV": -5.4, "upper_mark_eV": -1.8}}, "states_at_the_fermi_level_per_eV_per_atom": 0.053, "mean_states_per_eV_per_atom_in_ranges_from_the_fermi_level": {"−1.5 to 0 eV": 0.31, "−0.3 to 0 eV": 0.25, "0 to 0.3 eV": 0.06, "0 to 1.5 eV": 0.48}, "shares_at_the_fermi_level_percent": {"V 3d": 49, "Ti 3d": 30, "S 3p": 17, "Ga 4s": 1, "the rest": 3}, "states_at_the_fermi_level_per_eV_per_atom_of_its_element": {"Ga 4s": 0.004, "Ga 4p": 0.003, "Ti 3d": 0.1, "V 3d": 0.17, "S 3p": 0.015}}, "ground_state": {"method": "r²SCAN", "program": "our DFT code", "energy_above_hull_meV_per_atom": 0, "magnetic_order": "antiferromagnetic"}, "notes_on_the_results": {"notes": ["Part of Ga 4p lies far down, among the s bands, which pull its lower mark down to −13.6 eV, and can pull its centre too, which comes out at −7.45 eV, so neither is given as a value.", "Part of Ti 3d lies far down, among the s bands, which pull its lower mark down to −8.0 eV, so that isn't given as a value.", "Within 1.5 eV of the Fermi level the density of states, per eV and atom and averaged over about 0.1 eV, is highest (0.94) at the upper end of that range. Within 1.5 eV of the Fermi level it is lowest (0.041) at +0.05 eV.", "The remaining notes are on the crystal's structure and ground state.", "The ground state's bands, in r²SCAN, touch or overlap only slightly, and that functional can close a real gap."]}, "run_times": {"this_property": ["Our DFT code, r²SCAN single point with density of states (26 atoms, 100 k-points, 700-point k-mesh for the density of states, spin-polarised): 5.3 min on 16 vCPUs (AMD EPYC)."]}}